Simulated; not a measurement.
{"formula": "K2CdCl4", "space_group": "Pbam", "property": "relaxed structure and formation energy", "method": {"name": "r²SCAN+rVV10", "program": "dft"}, "notes": ["A learned potential took the relaxation's first steps, and DFT finished it. No distortion of lower symmetry was looked for, except any that an order of spins or orbitals brings, so the crystal may be unstable against one.", "The hull is built from a list of measured and predicted phases of these elements, in the same method. Most of those were relaxed by a learned potential and then loosely by DFT, which in a few left the potential's cell as it was.", "A label such as Cl1 counts that element's sites, in the structure's order.", "The formation energy is relative to bcc K, hcp Cd and Cl₂ molecules.", "The gap of a halide in r²SCAN+rVV10 is typically 25 to 35% too narrow, by our tests."], "values": {"formation_energy_eV_per_atom": -1.943, "energy_above_hull_meV_per_atom": 13, "cohesive_energy_eV_per_atom": 3.15, "band_gap_eV": 4.26, "gap_is_direct": false, "least_direct_gap_eV": 4.37, "density_g_per_cm3": 2.86, "volume_Å3_per_atom": 27.58, "magnetic_order": "none", "dimensions_of_bonding": 3, "is_polar": false, "nearest_neighbours_Å": {"Cd–Cl": 2.54, "K–Cl": 3.05}, "neighbours": {"K": "7 Cl at 3.05 to 3.42 Å", "Cd": "6 Cl (2 at 2.54 and 4 at 2.74 Å) [CdCl₆ octahedron, angles 82 to 98°]", "Cl1": "2 Cd at 2.74 Å (98° apart) and 3 K (1 at 3.17, 1 at 3.21 and 1 at 3.42 Å)", "Cl2": "1 Cd at 2.54 Å and 4 K at 3.05 Å"}, "lowest_mixture_of_other_formulas": [{"formula": "K4CdCl6", "space_group": "R-3c", "share_of_atoms": 0.524, "formation_energy_eV_per_atom": -2.081, "structure_is_from": "the Materials Project"}, {"formula": "KCdCl3", "space_group": "Pnma", "share_of_atoms": 0.476, "formation_energy_eV_per_atom": -1.818, "structure_is_from": "the Materials Project"}], "energy_above_that_mixture_meV_per_atom": 13}, "structure": {"cell": {"a": 7.66, "b": 12.154, "c": 4.148}, "sites": [["K", "4g", 0.0826, 0.3217, 0], ["Cd", "2b", 0, 0, 0.5], ["Cl", "4g", 0.2182, 0.054, 0], ["Cl", "4h", 0.1265, 0.807, 0.5]], "relaxed_in": "r²SCAN+rVV10", "before_relaxation": {"source": "a guess, made by putting other elements into another crystal's structure, and relaxing or resizing it with learned potentials", "space_group": "Pbam", "cell": {"a": 7.699, "b": 12.294, "c": 4.203}, "sites": [["K", "4g", 0.08, 0.3203, 0], ["Cd", "2b", 0, 0, 0.5], ["Cl", "4g", 0.2175, 0.0533, 0], ["Cl", "4h", 0.1272, 0.8095, 0.5]]}}, "notes_on_the_results": {"notes": ["Through its 6 Cl, Cd shares edges with 2 Cd. That count leaves out K.", "Learned potentials relaxed some other structures of this formula and put them higher, and DFT didn't calculate them, so one may still be lower. The nearest are in space groups I4/mmm, Pna2_1 and Pnma, and are estimated to lie about 40, 55 and 65 meV per atom higher.", "The relaxed crystal is itself among the listed phases, one built by analogy with a form of K₂HgCl₄.", "No moments survive from a start with parallel spins.", "The band gap is indirect, from the zone-boundary point k = (0, 0, 0.5) to Γ. The least direct gap lies at Γ. Here k is in the reciprocal axes of the conventional cell."], "on_the_method": {"known_error": "On compounds with a large volume per atom in our tests, it missed measured formation enthalpies by 0.06 eV per atom and volumes by 1.7% on average. Its competing phases and elements may have used any of our builds. Put on one zero, their energies agreed within 0.13 meV per atom in nine of ten, but about one magnetic run in fifty ended in another state."}}, "run_times": {"relaxation_and_ground_state": ["The learned potential PET-MAD, first guess at the structure, which DFT may not use (14 atoms): 12 s on 4 vCPUs (AMD EPYC).", "r²SCAN+rVV10 single point (14 atoms, 30 k-points, spin-polarised): 37 s on 4 vCPUs (Intel Xeon).", "r²SCAN+rVV10 single point (14 atoms, 135 k-points): 6 s on 16 vCPUs (AMD EPYC).", "r²SCAN+rVV10 relaxation (14 atoms, 30 k-points, 5 steps): 12 s on 16 vCPUs (AMD EPYC).", "r²SCAN+rVV10 single point with band energies (14 atoms, 30 k-points, bands at 67 k-points): 7 s on 16 vCPUs (AMD EPYC).", "r²SCAN+rVV10 single point with band energies (14 atoms, 30 k-points, bands at 9 k-points): 13 s on 4 vCPUs (Intel Xeon).", "Together these used 11 vCPU-minutes."]}}